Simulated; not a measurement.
{"fragment": "CN", "formula": "CN", "face": "Ru(10-15)", "about": "Part of a network of reactions for the thermal atomic layer deposition of Ru on itself. The slab was cut from the crystal at rev-vdW-DF2's lattice (a = 2.711, c = 4.276 Å), and is 7.2 Å thick, with its lowest 50% of atoms held. It has narrow (0001) terraces, between steps of both close-packed sorts. In rev-vdW-DF2's tests of this slab with Cl, CO and an adatom, a finer k-mesh than the energies' moved an energy of adsorption by up to 0.01 eV (0.6%), a wider cell (where the site was the same) by 0.01 eV (0.6%), and more held layers by 0.13 eV (7.0%), where the percentages are of those energies' mean size.", "method": "Plane-wave PAW DFT. rev-vdW-DF2 made the structures and vibrations, from starts that learned potentials proposed, and r²SCAN+rVV10, optB88-vdW and RPBE are single points on those structures. optB88-vdW is close kin to rev-vdW-DF2, so their agreement shows little, and RPBE has no dispersion, so it binds large fragments too weakly. A star marks what is adsorbed. Each fragment is alone in its cell on a clean face, where a film that grows is crowded and rough. Energies are electronic, with no zero-point energy unless they say so. The slab is Ru80, with its lowest 40 atoms held, in a cell of 1.35 nm² by 20 Å, with a dipole correction. Its k-mesh is 2×2 shifted for structures and 3×3 for energies, which are extrapolated from a Gaussian smearing of 0.2 eV. Each energy had a search for lower electronic states. rev-vdW-DF2's also tested for a magnet, and the other methods have spin only where it found one. Free molecules and solids were relaxed in rev-vdW-DF2 too, in cells and meshes of their own, and each method has one cutoff for them and the slab. Atoms count as bonded within 1.22 times the sum of their covalent radii plus 0.1 Å, and hollows of different stacking aren't told apart. Wavenumbers are with the slab held still, so by the reduced mass the stretch of a bond to one of its atoms is too low, by up to about half where that atom is much the lighter.", "search": "The learned potential PET-MAD relaxed 40 starts, which were made by docking it at random sites. It then tried 16 changes to the lowest. Another learned potential relaxed 48 more starts. DFT relaxed 3 of the proposed structures.", "known_errors": ["Against 9 binding energies of H, O and small molecules on Ru, Rh and Ir, derived from measurements, the mean absolute error was 0.33 eV (29% of the mean size) in rev-vdW-DF2, 0.49 (43%) in r²SCAN+rVV10, 0.33 (29%) in optB88-vdW and 0.29 (25%) in RPBE. In rev-vdW-DF2, all of them were too strong. RPBE's error is mostly that of NH₃ and two alkanes, which it binds too weakly or not at all. In rev-vdW-DF2, 7 differences between them of over 0.2 eV (0.61 on average) were 25% off, and 100% had the right sign. So rev-vdW-DF2 missed our pass mark (0.2 eV and 25%, with differences under 50% off and 85% right in sign). Trends between faces are barely tested. No measured case had a halogen, a precursor or a large ligand, or was on Mo or a compound.", "A random 75 early fragments were searched again, about three times as hard and from another seed. In rev-vdW-DF2 that found a state over 0.1 eV lower (3% of a mean formation energy) in 6 of them, by at most 0.8 eV. The larger ones among them had had about 50 to 65 starts on PET-MAD, where later ones have 112."], "formation_energy_eV": {"reaction": "CH4(g) + NH3(g) → CN* + 3.5 H2(g)", "rev-vdW-DF2": 0.75, "r²SCAN+rVV10": 0.92, "optB88-vdW": 0.8, "RPBE": 1.51, "range": "0.76 eV, 76% of their mean size (0.17 eV without RPBE)", "signs": "agree"}, "in_rev-vdW-DF2": {"bonded": "C to 3 Ru; N to 2 Ru", "bonds_to_the_slab_Å": {"C1–Ru(s)": [2.06, 2.1, 2.1], "N2–Ru(s)": [2.06, 2.06]}, "own_bonds_Å": {"C1–N2": 1.31}, "bader_charge_e": -0.95, "bader_charges_e": {"C1": 0.11, "N2": -1.06}, "work_function_eV": {"clean": 4.87, "with_it": 4.96}, "d_band_centre_of_the_bonded_atoms_when_clean_eV": -1.45, "largest_move_of_a_slab_atom_Å": 0.15, "wavenumbers_cm-1": "328 332 356 363 482 1202", "poses_and_their_eV_above_it_on_the_structures_mesh": [["C to 3 Ru; N to 2 Ru", 0.0], ["C to 2 Ru; N to 3 Ru", 0.36], ["C to 3 Ru; N to 3 Ru", 0.45]], "structure_Å": "C1 0.00 0.00 0.00; N2 1.12 0.12 0.69; Ru(s) 0.38 -1.39 -1.53; Ru(s) 0.08 1.44 -1.53; Ru(s) -1.95 -0.21 -0.62; Ru(s) 2.61 -1.06 -0.09; Ru(s) 2.32 1.60 -0.09"}, "run_times": ["a search for a fragment's poses with the learned potential PET-MAD (82 atoms): 142 s on 16 vCPUs (AMD EPYC).", "relaxations with a learned potential, and not DFT (82 atoms): 7 s on one shared H100.", "rev-vdW-DF2 relaxation of a slab, 4 runs (80 to 82 atoms): 45 to 147 s each on 16 vCPUs (AMD EPYC, Intel Xeon).", "rev-vdW-DF2 single point on a slab, with a search for lower electronic states, 3 runs (80 to 82 atoms): 34 to 515 s each on 16 vCPUs (AMD EPYC).", "r²SCAN+rVV10 single point on a slab, with a search for lower electronic states, 2 runs (80 to 82 atoms): 133 to 278 s each on 16 vCPUs (AMD EPYC).", "optB88-vdW single point on a slab, with a search for lower electronic states, 2 runs (80 to 82 atoms): 45 to 60 s each on 16 vCPUs (AMD EPYC, Intel Xeon).", "RPBE single point on a slab, with a search for lower electronic states, 2 runs (80 to 82 atoms): 31 to 48 s each on 16 vCPUs (AMD EPYC).", "rev-vdW-DF2 force constants of an adsorbate by finite differences in the DFT code (82 atoms): 309 s on 16 vCPUs (Intel Xeon)."]}